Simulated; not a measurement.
{"formula": "CoGaV3Se8", "space_group": "R3m", "property": "refractive index and optical absorption", "method": {"name": "r²SCAN by independent particles, moved to HSE06's gap, without excitons, local fields, phonons or spin–orbit coupling", "program": "dft", "known_error": "We have no test on magnets, and in our tests on 54 other crystals with direct gaps over 1.2 eV, it missed the refractive index measured below the gap by 3% on average."}, "notes": ["HSE06 can open a false gap in a magnetic chalcogenide, pnictide or intermetallic compound of V, Cr, Fe, Co or Ni that is really a metal, or make a real gap far too wide: in one of our tests three times the measured one.", "The onsets share the error of HSE06's gap. In our tests on 44 magnetic insulators of 3d metals, HSE06 missed the measured gap, mostly an edge of absorption, by 0.7 eV on average, and was usually too wide.", "The remaining notes are on the crystal's structure and ground state.", "r²SCAN's large moments can open a gap in a chalcogenide or pnictide of Fe, Co or Ni that is really a metal, as FeSe is, though a real gap may also be over twice as wide.", "r²SCAN can choose the wrong magnetic order, or give one to a crystal that really has none."], "caution": "Some of these results are doubtful; see the notes after them.", "structure": {"cell": {"a": 7.258, "c": 17.55}, "sites": [["Co", "3a", 0, 0, 0], ["Ga", "3a", 0, 0, 0.4107], ["V", "9b", 0.1431, 0.8569, 0.8694], ["Se", "3a", 0, 0, 0.2708], ["Se", "3a", 0, 0, 0.7756], ["Se", "9b", 0.1492, 0.8508, 0.1143], ["Se", "9b", 0.1597, 0.8403, 0.6103]], "relaxed_in": "r²SCAN", "starting_structure": "a calculated one, made by putting other elements into a structure from the Materials Project or the Crystallography Open Database and relaxing it with the learned potential PET-OMat"}, "values": {"refractive_index_at_long_wavelengths": 3.49, "electronic_permittivity": 12.2, "refractive_index_at_589_nm": 3.97, "refractive_index_at_589_nm_by_polarisation": {"across c": 4.0, "along c": 3.93}, "birefringence_at_long_wavelengths": 0.103, "birefringence_at_589_nm": 0.065, "abbe_number": null, "onset_of_direct_absorption_at_1_per_μm_eV": 1.36, "onset_above_band_gap_eV": 0.1, "onset_of_direct_absorption_at_10_per_μm_eV": 1.76, "direct_absorption_at_589_nm_per_μm": 31, "efficiency_of_an_ideal_solar_cell_0.5_μm_thick_by_direct_absorption_percent": 30.0}, "ground_state": {"method": "r²SCAN", "program": "dft", "energy_above_hull_meV_per_atom": 0, "magnetic_order": "antiferromagnetic"}, "notes_on_the_results": {"notes": ["Every transition is moved up by 0.68 eV, which makes the least direct gap 1.36 eV, as in HSE06. The band gap in HSE06 is 1.26 eV, and without phonons nothing is absorbed between the two.", "The transition across r²SCAN's least direct gap is weak: its Kane energy 2|p|²/m is 0.02 eV, as a mean over polarisations (0.02 across c and 0.00 along c). The first transition at that point whose mean Kane energy is 1 eV or more lies 1.25 eV higher.", "The polarisations' onsets lie close together: their spread, from where one reaches 1 per μm to where all do, is 0.02 eV.", "Up to 8 eV, the mean ε₂, smoothed, has peaks of 13 at 2.7 eV and 12 at 4.5 eV.", "Light of 589 nm lies above the direct gap, so the index there is the real part of a complex one, which we haven't tested and which can change fast with the wavelength. The mean index doesn't rise from 656 nm to 486, where it is 4.19 and 4.05, so it has no Abbe number.", "Sunlight (AM1.5G) offers 37.1 mA/cm² above the band gap of 1.26 eV, of which a film 500 nm thick on a mirror, with no reflection at its front, absorbs 33.8 by direct transitions. With only the radiative loss of a perfect absorber with that gap, a film's efficiency would be 30.0%. That is as uncertain as the absorption near the edge.", "The shift exceeds the gap that it corrects, so the strength of the absorption near the edge is uncertain. Where that absorption is strong, the index is uncertain too, even at long wavelengths. In a magnet one shift for all transitions is crude, and those within an ion's own shell, which colour many such crystals, are missing."]}, "run_times": {"this_property": ["HSE06 single point with band energies (26 atoms, 16 k-points, bands at 4 k-points, spin-polarised): 2.2 min on 32 vCPUs (AMD EPYC).", "r²SCAN single point with independent-particle optics, 2 runs (26 atoms, 108 k-points, spin-polarised): 98 s (1 k-point for the optics, 77 empty bands) and 77 min (142 empty bands) on 16 vCPUs (AMD EPYC).", "Together these used 22 vCPU-hours."]}}